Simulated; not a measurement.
{"formula": "Ag(NH3)2F·2NH3", "space_group": "Pnna", "property": "relaxed structure and formation energy", "method": {"name": "r²SCAN+rVV10", "program": "dft", "known_error": "On molecular and organic crystals with hydrogen in our tests, none with a Hubbard U, it put 14 formation energies 0.1 eV per atom below their measured enthalpies, and made volumes 5% too small, on average. Its competing phases and elements may have used any of our builds. Put on one zero, their energies agreed within 0.13 meV per atom in nine of ten, but about one magnetic run in fifty ended in another state."}, "notes": ["The hull is built from a list of measured and predicted phases of these elements, in the same method. Most of those were relaxed by a learned potential and then loosely by DFT, which in a few left the potential's cell as it was.", "In our tests the cohesive energies of 22 transition metals missed by 0.4 eV per atom on average, and a compound carries its elements' errors in proportion.", "The formation energy leaves out zero-point energy, which matters with so much hydrogen, and in our tests those of compounds rich in N–H bonds lay 0.06 to 0.19 eV per atom below their measured enthalpies.", "The cohesive energy is relative to free atoms, and not to free molecules.", "A label such as N1 counts that element's sites, in the structure's order.", "The formation energy is relative to fcc Ag, N₂ molecules, H₂ molecules and F₂ molecules.", "Our list of phases has no other structure of this formula, so none was compared.", "r²SCAN+rVV10 puts Cu's and Ag's filled d levels too high, so such a compound's gap is typically 0.6 to 1.1 eV too narrow, and can close."], "values": {"formation_energy_eV_per_atom": -0.501, "energy_above_hull_meV_per_atom": 37, "cohesive_energy_eV_per_atom": 3.35, "band_gap_eV": 3.34, "gap_is_direct": true, "least_direct_gap_eV": 3.34, "density_g_per_cm3": 2.17, "volume_Å3_per_atom": 8.29, "magnetic_order": "none", "dimensions_of_bonding": 0, "is_polar": false, "nearest_neighbours_Å": {"N–H": 1.01, "H–F": 1.84, "Ag–N": 2.09}, "neighbours": {"Ag": "2 N at 2.09 Å (180° apart)", "N1": "3 H (1 at 1.02 and 2 at 1.03 Å) and 1 Ag at 2.09 Å", "N2": "3 H (1 at 1.01 and 2 at 1.02 Å)", "H1 and H6": "1 N at 1.02 Å, facing 1 F at 2.00 to 2.06 Å (N–H···F 164 to 169°)", "H2 and H3": "1 N at 1.02 to 1.03 Å, facing 1 F at 1.84 to 1.85 Å (N–H···F 174 to 177°)", "H4": "1 N at 1.01 Å, facing 1 N at 2.94 Å (N–H···N 130°, beyond van der Waals contact)", "H5": "1 N at 1.03 Å, facing 1 N at 1.94 Å (N–H···N 173°)", "F": "4 H (2 at 1.84 and 2 at 1.85 Å)"}, "shortest_distances_of_other_pairs_Å": {"Ag–Ag": 3.3}, "lowest_mixture_of_other_formulas": [{"formula": "NH4F·NH3", "space_group": "Pca2_1", "share_of_atoms": 0.556, "formation_energy_eV_per_atom": -0.725, "structure_is_from": "the Materials Project"}, {"formula": "NH3", "space_group": "P2_13", "share_of_atoms": 0.37, "formation_energy_eV_per_atom": -0.365, "structure_is_from": "the Materials Project"}, {"formula": "Ag", "share_of_atoms": 0.056}, {"formula": "N2", "space_group": "P4_2/mnm", "share_of_atoms": 0.018, "formation_energy_eV_per_atom": -0.047, "structure_is_from": "the Materials Project"}], "energy_above_that_mixture_meV_per_atom": 37}, "structure": {"cell": {"a": 6.599, "b": 13.306, "c": 6.802}, "sites": [["Ag", "4a", 0, 0, 0], ["N", "8e", 0.0542, 0.1479, 0.0891], ["N", "8e", 0.1367, 0.6261, 0.0973], ["H", "8e", 0.0067, 0.661, 0.1414], ["H", "8e", 0.0724, 0.6829, 0.643], ["H", "8e", 0.1081, 0.1887, 0.9726], ["H", "8e", 0.103, 0.5526, 0.0741], ["H", "8e", 0.1627, 0.1468, 0.199], ["H", "8e", 0.1782, 0.6567, 0.9659], ["F", "4d", 0.7104, 0.25, 0.25]], "relaxed_in": "r²SCAN+rVV10", "before_relaxation": {"source": "a calculated one from the Materials Project", "space_group": "Pnna", "cell": {"a": 7.077, "b": 13.851, "c": 6.875}, "sites": [["Ag", "4a", 0, 0, 0], ["N", "8e", 0.0555, 0.1448, 0.0818], ["N", "8e", 0.1522, 0.6275, 0.1023], ["H", "8e", 0.0265, 0.6562, 0.1481], ["H", "8e", 0.0617, 0.6814, 0.6336], ["H", "8e", 0.1124, 0.1836, 0.9675], ["H", "8e", 0.1266, 0.5569, 0.0696], ["H", "8e", 0.1555, 0.1434, 0.1931], ["H", "8e", 0.1888, 0.6623, 0.9751], ["F", "4d", 0.7413, 0.25, 0.25]]}}, "notes_on_the_results": {"notes": ["DFT reaches this structure both by itself and after a learned potential has taken the relaxation's first steps. No distortion of lower symmetry was looked for, except any that an order of spins or orbitals brings, so the crystal may be unstable against one.", "The strongest bonds, judged by their lengths, form separate AgN₂H₆ and NH₃ groups and single F atoms, and the shortest contact between those is H–F at 1.84 Å. Between atoms other than H it is N–F at 2.86 Å.", "The relaxed crystal is itself among the listed phases, one from the Materials Project, and the Materials Project or the COD lists a sample in its space group.", "No moments survive from a start with parallel spins.", "The band gap is direct, at Γ."]}, "run_times": {"relaxation_and_ground_state": ["The learned potential PET-MAD, first guess at the structure, which DFT may not use (72 atoms): 35 s on 4 vCPUs (AMD EPYC).", "r²SCAN+rVV10 single point, 2 runs (72 atoms, 18 k-points, spin-polarised): 13 to 17 s each on 16 vCPUs.", "r²SCAN+rVV10 relaxation, 4 runs (72 atoms): from 10 s (12 k-points, 2 steps) to 21 s (18 k-points, 9 steps) on 16 vCPUs (AMD EPYC), summing to 60 s.", "r²SCAN+rVV10 single point with band energies, 2 runs (72 atoms, 18 k-points): 14 s (bands at 15 k-points) and 18 s (bands at 49 k-points) on 16 vCPUs (AMD EPYC).", "Together these used 35 vCPU-minutes."]}}